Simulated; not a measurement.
{"formula": "CrO2", "space_group": "P4_2/mnm", "property": "relaxed structure and ground state", "method": {"name": "PBE+U (U = 2.8 eV on Cr)", "program": "dft", "in_general": "The crystal is relaxed with density functional theory in a plane-wave PAW code, using PBE+U, with spin. That is PBE, a GGA functional, with Dudarev's U of 2.4 eV on V, 2.8 eV on Cr, 3.9 eV on Mn, 3.5 eV on Fe, 3.32 eV on Co, 6.2 eV on Ni, 4.38 eV on Mo and 6.2 eV on W. DFT starts from a learned potential's guess (PET-MAD or PET-OMat) where that lies near the starting structure, and from the starting structure too where the guess goes far. A few collinear magnetic orders are tried wherever a moment survives, and the relaxation keeps the starting symmetry unless such an order, or an order of the orbitals, lowers it. All this is at 0 K, for perfectly ordered crystals, without zero-point energy, spin–orbit coupling or long-range dispersion forces. Each U acts on the metal's d orbitals, made orthogonal to its neighbours' orbitals. The values are those that Wang et al. use (2021, Sci. Rep. 11, 15496), but we refitted V's, Cr's and Fe's to measured enthalpies, since theirs act on other orbitals and are too strong on these. With a U the d electrons can settle in several states, so the DFT code searches for the lowest within the cell. Where its orbitals have less symmetry than the crystal, the atoms are free to follow.", "caveats": ["The reference energies of O₂, F₂, Cl₂ and each metal with a U, and most values of U, were fitted to measured formation enthalpies, which may have included this crystal's."]}, "caution": "Some of these results are doubtful; see the notes after them.", "values": {"volume_Å3_per_atom": 9.82, "density_g_per_cm3": 4.73, "formation_energy_eV_per_atom": -2.076, "band_gap_eV": 0.0, "magnetic_order": "ferromagnetic", "net_spin_moment_μB_per_formula_unit": 2.0, "largest_atomic_spin_moment_μB": 1.99}, "structure": {"cell": {"a": 4.462, "c": 2.96}, "sites": [["Cr", "2a", 0, 0, 0], ["O", "4f", 0.303, 0.303, 0]], "relaxed_in": "PBE+U (U = 2.8 eV on Cr)", "starting_structure": "a measured one from the Crystallography Open Database", "before_relaxation": {"space_group": "P4_2/mnm", "cell": {"a": 4.421, "c": 2.917}, "sites": [["Cr", "2a", 0, 0, 0], ["O", "4f", 0.301, 0.301, 0]]}}, "measured": ["Measured at an unlisted temperature: a = 4.421 Å and c = 2.917 Å (Baur and Khan, Acta Crystallographica B, 1971; COD 9007540). The relaxed volume is 3.4% larger. In the measured cell, the relaxed fractional coordinates put every atom within 0.02 Å of its measured place."], "notes_on_the_results": {"notes": ["Relaxed CrO₂: space group P4_2/mnm, 6 atoms in the primitive cell, 9.82 Å³ per atom, 4.73 g/cm³", "Neighbours: Cr has 6 O (2 at 1.91 and 4 at 1.93 Å) [CrO₆ octahedron, angles 80 to 100°]. O has 3 Cr (1 at 1.91 and 2 at 1.93 Å). The shortest Cr–Cr distance is 2.96 Å.", "Formation energy: −2.076 eV per atom, from Cr's fitted energy and O₂'s fitted energy.", "Magnetism: ferromagnetic, with a net moment of 2.00 μB per formula unit (μ₀M = 0.791 T). The moments within atomic spheres, whose radii are about 0.4 of each atom's shortest bond and so grow with it, are Cr 1.99, O −0.21 μB.", "This is the lowest state found from 16 collinear starts. On the structure relaxed from parallel spins, rougher runs with fewer k-points give the states these energies in meV per Cr, by the share of Cr–Cr pairs that are opposed: parallel, 0; none at 2.96 Å, 1/4 at 3.48 Å and half at 4.46 Å, +73; half at 2.96 Å, 1/4 at 3.48 Å and none at 4.46 Å, +98; none at 2.96 Å, half at 3.48 Å and half at 4.46 Å, +122; all at 2.96 Å, half at 3.48 Å and all at 4.46 Å, +202. With each relaxed and with the full k-points, the best other state of short period (none at 2.96 Å, half at 3.48 Å and all at 4.46 Å) lies 169 meV per Cr higher. An order that turns over less often, as with two layers up and two down, or unevenly, as with one spin in four, lies closer to parallel spins, at +71 meV per Cr with the full k-points, but isn't counted as the best other state. The list leaves out further states, from +189 up.", "Occupations of the d shells' natural orbitals, out of 1 for each spin, with U = 2.8 eV on Cr: Cr, majority 0.98, 0.87, 0.69, 0.42, 0.39 and minority 0.29 × 2, 0.13, 0.12, 0.09.", "These electrons may settle in several states, and this is the lowest that a search found in this cell.", "Band gap (PBE+U): none, so it is a metal. Its electrons could fill whole bands, but these overlap the next by at least 0.70 eV. The density of states at the Fermi level, averaged over about 0.1 eV, is 0.17 per eV per atom. Its spin polarisation is 100%, in favour of the majority spin. It is a half-metal: the minority spin has a gap of 2.97 eV, with the Fermi level 0.70 eV above the gap's lower edge."]}, "run_times": {"this_calculation": ["PBE+U single point, 34 runs: from 2 s (6 atoms, 144 k-points, spin-polarised) to 37 s (24 atoms, 100 k-points, spin-polarised, light settings) on 4 vCPUs, summing to 4.3 min.", "PBE+U single point, 4 runs (spin-polarised): from 10 s (12 atoms, 780 k-points) to 26 s (24 atoms, 384 k-points) on 16 vCPUs, summing to 62 s.", "PBE+U search for the lowest filling of the orbitals, 2 runs (6 atoms, 54 k-points, spin-polarised, light settings): 1 to 2 s each on 4 vCPUs (AMD EPYC).", "PBE+U relaxation (6 atoms, 648 k-points, spin-polarised, 6 steps): 27 s on 4 vCPUs (AMD EPYC).", "PBE+U relaxation, 4 runs (spin-polarised): from 31 s (12 atoms, 360 k-points, 7 steps) to 3.0 min (12 atoms, 350 k-points, 12 steps) on 16 vCPUs, summing to 6.7 min.", "PBE+U single point with band energies, 2 runs (6 atoms, 1,408 k-points, spin-polarised): 9 s (bands at 21 k-points) and 15 s (bands at 333 k-points) on 4 vCPUs (AMD EPYC).", "Together these used 2.4 vCPU-hours."]}}